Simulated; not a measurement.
{"formula": "La3Pt2Ga9", "space_group": "Immm", "property": "plasma frequency and Fermi velocity", "method": {"name": "r²SCAN", "program": "The DFT code and BoltzTraP2 26.3.1", "known_error": "In our tests on 28 metals, its plasma frequencies missed the measured ones by 13% in the median and were mostly too high, most of all in the magnets Fe and FeSn, at 1.7 and 2.6 times the measured."}, "notes": ["BoltzTraP2 interpolated the bands from 2392 irreducible k-points. The sums over the Fermi surface are at 300 K, without spin–orbit coupling. The plasma frequency is Drude's, unscreened. All electrons are taken to have one mean free path λ, which isn't calculated. Correlations that make electrons heavier are left out."], "structure": {"cell": {"a": 4.339, "b": 10.156, "c": 12.645}, "sites": [["La", "2a", 0, 0, 0], ["La", "4i", 0, 0, 0.3216], ["Pt", "4h", 0, 0.2313, 0.5], ["Ga", "2d", 0.5, 0, 0.5], ["Ga", "8l", 0, 0.2761, 0.1273], ["Ga", "8l", 0, 0.3701, 0.3313]], "relaxed_in": "r²SCAN", "starting_structure": "a calculated one from the Alexandria database"}, "values": {"plasma_frequency_eV": 3.45, "rms_fermi_velocity_1e5_m_per_s": 5.26, "resistivity_times_mean_free_path_1e-16_ohm_m2": 23.0, "lowest_plasma_frequency_eV": 2.55, "highest_plasma_frequency_eV": 3.94, "resistivity_times_mean_free_path_along_best_axis_1e-16_ohm_m2": 18.1, "resistivity_times_mean_free_path_along_worst_axis_1e-16_ohm_m2": 37.1}, "ground_state": {"method": "r²SCAN", "program": "dft", "energy_above_hull_meV_per_atom": 90, "magnetic_order": "none"}, "notes_on_the_results": {"notes": ["The plasma frequency is 3.94 eV along a, 3.72 along b and 2.55 along c, with a root mean square of 3.45. On their own k-mesh, these sums have 0.33 states per eV and atom at the Fermi level.", "The resistivity times λ is 18.1 × 10⁻¹⁶ Ω m² along a, 20.8 along b and 37.1 along c, with a harmonic mean of 23.0."]}, "run_times": {"this_property": ["r²SCAN single point with band energies, 10 runs (14 atoms, 160 k-points): from 11 s (bands at 54 k-points) to 93 s (bands at 1,196 k-points) on 16 vCPUs, summing to 6.7 min.", "BoltzTraP2, band interpolation and Boltzmann transport, 5 runs (14 atoms, 6 bands): from 3 s (54 irreducible k-points) to 29 s (2,392 irreducible k-points) on 4 vCPUs (Intel Xeon), summing to 52 s.", "Together these used 1.9 vCPU-hours."]}}